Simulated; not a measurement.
{"formula": "ScTe", "space_group": "P-6m2", "property": "magnetic moments under pressure", "method": {"name": "r²SCAN+rVV10, from cells of slightly less and more volume with the shape and atoms relaxed, at 0 K", "program": "dft", "known_error": "In our tests of r²SCAN on three strongly magnetic metals, the net moment's fall with pressure was within 12% of the measured one in two of them, but three times too small in YFe₂, and in 29 crystals whose d ln m/d ln V was 1 or more, another meta-GGA found no magnetic order in half, and typically differed by a factor of two in the rest."}, "notes": ["The values leave out spin–orbit coupling.", "The remaining notes are on the crystal's structure and ground state.", "r²SCAN+rVV10 can give a metal moments that are too large, or that the real one lacks, and can choose the wrong order."], "caution": "The crystal's structure or ground state is in some doubt; see the notes after the results.", "structure": {"cell": {"a": 3.912, "c": 3.817}, "sites": [["Sc", "1a", 0, 0, 0], ["Te", "1d", "1/3", "2/3", 0.5]], "relaxed_in": "r²SCAN+rVV10", "starting_structure": "a calculated one from the Alexandria database"}, "values": {"log_moment_slope_with_log_volume": 0.68, "hydrostatic_bulk_modulus_GPa": 66.9}, "ground_state": {"method": "r²SCAN+rVV10", "program": "dft", "energy_above_hull_meV_per_atom": 57, "magnetic_order": "ferromagnetic"}, "notes_on_the_results": {"notes": ["With 2% less and more volume (steps of 0.02 in ln V), and the shape and atoms relaxed, in the same magnetic order, the pressure changes by +1.39 and −1.28 GPa, which is a bulk modulus of 66.9 GPa. Each 1% of volume changes a by 0.39% and c by 0.21%.", "The integral of the spin density's size, which is 0.46 μB per atom, changes by −1.34% when squeezed and by +1.38% when stretched, so d ln m/d ln V is 0.68. The net moment changes by −0.010 and +0.010 μB per formula unit.", "The remaining notes are on the crystal's structure and ground state.", "The crystal lies 57 meV per atom above another structure of this formula, one from the Materials Project in space group P6_3/mmc."]}, "run_times": {"this_property": ["r²SCAN+rVV10 relaxation in a fixed cell, 5 runs (2 atoms, 17×17×17 k-mesh, spin-polarised, 1 step): 7 to 12 s each on 16 vCPUs (AMD EPYC), summing to 48 s."]}}